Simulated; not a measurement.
{"formula": "CsOH·2H2O", "space_group": "Pca2_1", "property": "point defect", "of": {"defect": "Ca on Cs's site", "site": ["Cs", "4a", 0.154, 0.4028, 0.3882]}, "method": {"name": "HSE06 supercell at one k-point, with the atoms held where r²SCAN left them after a search in PBEsol, and corrected for its size", "program": "VASP 6.6.1, with our DFT code for the band gap and the permittivities, and pydefect 0.10.1 for the correction"}, "notes": ["Charges from +1 to −1 were calculated, in a supercell of 144 atoms whose images lie 11.3 Å apart. There, at one mean-value k-point, away from Γ, VASP relaxed twelve defect structures with PBEsol, and then, with r²SCAN, the best at each charge that the defect held. A relaxation stops, often at its first step in the second functional, once it is predicted to gain under 4 meV more in the first or 8 meV in the second, and that gain is counted. One that runs out of steps may have up to 50 meV left. The size correction (after Kumagai and Oba) uses a static permittivity of 6.6 to 10.0 by axis. Of two sites it is on the one that is lowest at a charge of +1, by 0.31 eV in PBEsol. Its other charges were started only there, and on another site its levels may differ.", "Only the nearest neighbours are listed, so longer bonds may be left out.", "The remaining notes are on the crystal's structure and ground state.", "The gap in r²SCAN is typically 20 to 30% too narrow, by our tests."], "caution": "Some of these results are doubtful; see the notes after them.", "values": {"host_band_gap_eV": 6.43, "stable_charges": [1, 0], "further_charges_may_be_stable": true, "transition_levels": [{"charges": "+1/0", "above_valence_band_eV": null, "below_conduction_band_eV": null}]}, "structure": {"cell": {"a": 13.205, "b": 6.745, "c": 9.038}, "sites": [["Cs", "4a", 0.0797, 0.0623, 0], ["Cs", "4a", 0.154, 0.4028, 0.3882], ["O", "4a", 0.0093, 0.3114, 0.6728], ["O", "4a", 0.0597, 0.6843, 0.7395], ["O", "4a", 0.1255, 0.5251, 0.0047], ["O", "4a", 0.1448, 0.8955, 0.3614], ["O", "4a", 0.197, 0.1921, 0.6934], ["O", "4a", 0.2287, 0.8069, 0.6252], ["H", "4a", 0.0341, 0.7507, 0.2454], ["H", "4a", 0.0439, 0.5447, 0.7108], ["H", "4a", 0.0719, 0.5864, 0.0708], ["H", "4a", 0.108, 0.5795, 0.9071], ["H", "4a", 0.1267, 0.7213, 0.692], ["H", "4a", 0.1232, 0.2265, 0.686], ["H", "4a", 0.1777, 0.8663, 0.4588], ["H", "4a", 0.1962, 0.8669, 0.2844], ["H", "4a", 0.2051, 0.0529, 0.6644], ["H", "4a", 0.2246, 0.707, 0.0889]], "relaxed_in": "r²SCAN", "starting_structure": "a measured one from the Crystallography Open Database"}, "ground_state": {"method": "r²SCAN", "program": "our DFT code", "energy_above_hull_meV_per_atom": 0, "magnetic_order": "none"}, "notes_on_the_results": {"notes": ["VASP then ran HSE06 on two of the defect's structures and on the perfect cell, with the atoms held. Those are the states that were stable in r²SCAN or might become so, and the hybrid hasn't tested any other charge. The valence-band top is the perfect cell's highest level, moved by r²SCAN's step from its k-point to the true top, and the gap of 6.4 eV is HSE06's by our DFT code.", "As the Fermi level rises through the gap, the defect's charge goes from +1 to 0. (+1/0) isn't settled: at a charge of 0, the study in r²SCAN, with self-interaction taken out, traps its electron, and the hybrid binds it less than that study does, and by under 0.6 eV if at all, on a structure from that study. It isn't known whether the defect can turn negative.", "Counting from the valence-band top, the study from r²SCAN's energies, in the same gap, has (+1/0) at 4.92 eV. That study's energy at a charge of 0 isn't plain r²SCAN's, whose self-interaction tends to spread a carrier. The trapped electron's energy is taken from its orbital, as calculated in the same structure without that carrier.", "At a charge of +1, it has 6 O at 2.32 to 3.64 Å and 7 H at 2.77 to 3.11 Å, where Cs had 15 H at 2.97 to 3.62 Å and 10 O at 3.00 to 3.60 Å (of which 4 O are now 3.71 to 4.29 Å away and 8 H are now 3.61 to 4.20 Å away), and lies 0.9 Å off the site, and one O atom has moved 1.4 Å towards the defect's site.", "With self-interaction taken out, the study in r²SCAN traps an electron 1.50 eV from the conduction-band bottom, at a charge of 0. Methods can differ by half an eV or more on such a carrier, even on one structure.", "These further numbers aren't settled. A state at a charge of 0 isn't counted, since a carrier is bound less than in r²SCAN with its self-interaction taken out. If it is counted, then by HSE06's own states, at +1 and 0, (+1/0) lies 0.01 eV below the conduction-band bottom.", "No starting structure put a second electron into the first one's distortion, so a state with two may lie lower than any here, which would deepen its level or add one.", "HSE06 often makes so wide a gap too narrow, by a few tenths of an eV or, in the widest, by over 2 eV, so levels may lie further from one edge or both than is given, and one just inside the true gap may be missed."], "on_the_method": {"known_error": "Twenty donors' levels were 0.13 eV from measured ones on average, but the eight deeper than 0.1 eV were 0.3 off and the worst 1.2."}}, "run_times": {"this_property": ["Our DFT code, r²SCAN single point (72 atoms, 12 k-points): 23 s on 16 vCPUs (Intel Xeon).", "Our DFT code, HSE06 single point (72 atoms, 8 k-points): 76 s on 32 vCPUs (AMD EPYC).", "Our DFT code, r²SCAN single point with band energies (72 atoms, 32 k-points, bands at 4 k-points): 21 s on 16 vCPUs (Intel Xeon).", "Our DFT code, r²SCAN DFPT Γ-point phonons, permittivity and Born charges with their ground state (72 atoms, 12 k-points, further k-points of its own for the field's response): 4.8 min on 16 vCPUs (Intel Xeon).", "pydefect, finite-size charge corrections, 20 runs: 2 to 9 s each on 4 vCPUs (AMD EPYC), summing to 68 s.", "Its runs, timed or not, include those on the perfect crystal, and the semilocal search for the defect's structures."]}}